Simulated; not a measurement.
{"formula": "Pr2(HPO3)3·H2O", "space_group": "P2_1/c", "property": "band gap", "method": {"name": "HSE06, without phonons or spin–orbit coupling", "program": "our DFT code"}, "notes": ["Real 4f levels can lie within the gap, and absorb light below it.", "Coordinates of k are in the reciprocal axes of the conventional cell.", "The remaining notes are on the crystal's structure and ground state.", "Pr is calculated as trivalent, with its 4f electrons held in the core, so their moment and levels are left out. Its PAW file is pslibrary's, regenerated with an added f projector that was set by agreement with VASP."], "values": {"band_gap_eV": 7.43, "gap_type": "indirect, but nearly direct", "valence_top_at": "zone-boundary point k = (0.5, 0.5, 0)", "conduction_bottom_at": "zone-boundary point k = (0.5, 0, 0)", "least_direct_gap_eV": 7.45, "least_direct_gap_at": "zone-boundary point k = (0.5, 0, 0)"}, "structure": {"cell": {"a": 9.634, "b": 8.048, "c": 13.611, "beta": 113.51}, "sites": [["Pr", "4e", 0.0903, 0.2129, 0.4619], ["Pr", "4e", 0.317, 0.0791, 0.2676], ["H", "4e", 0.1439, 0.7453, 0.3339], ["H", "4e", 0.2784, 0.0713, 0.8298], ["H", "4e", 0.3053, 0.7294, 0.5213], ["H", "4e", 0.3603, 0.0307, 0.7515], ["H", "4e", 0.5026, 0.6077, 0.4794], ["P", "4e", 0.0446, 0.6159, 0.3289], ["P", "4e", 0.2678, 0.6953, 0.1001], ["P", "4e", 0.4447, 0.2489, 0.0542], ["O", "4e", 0.0571, 0.1682, 0.1142], ["O", "4e", 0.0609, 0.0885, 0.2895], ["O", "4e", 0.1398, 0.0362, 0.8797], ["O", "4e", 0.1444, 0.5641, 0.0446], ["O", "4e", 0.1924, 0.6718, 0.6435], ["O", "4e", 0.3362, 0.1894, 0.1052], ["O", "4e", 0.3447, 0.1165, 0.7973], ["O", "4e", 0.3431, 0.1557, 0.4529], ["O", "4e", 0.4115, 0.6185, 0.181], ["O", "4e", 0.4179, 0.6597, 0.8707]], "relaxed_in": "r²SCAN", "starting_structure": "a measured one from the Crystallography Open Database"}, "ground_state": {"method": "r²SCAN", "program": "our DFT code", "energy_above_hull_meV_per_atom": 29, "band_gap_eV": 6.24, "magnetic_order_without_4f_moments": "none"}, "notes_on_the_results": {"on_the_method": {"known_error": "In our tests on 19 crystals other than halides to which it gave over 6 eV, HSE06 missed the measured gap, mostly an edge of absorption, by 0.65 eV on average, and was usually too narrow."}}, "run_times": {"this_property": ["Our DFT code, HSE06 single point with band energies (80 atoms, 9 k-points, bands at 2 k-points): 3.0 min on 32 vCPUs (AMD EPYC)."]}}